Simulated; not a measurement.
{"formula": "BaCaPBr", "space_group": "R3m", "property": "relaxed structure and formation energy", "method": {"name": "r²SCAN+rVV10", "program": "dft"}, "notes": ["A learned potential took the relaxation's first steps, and DFT finished it. No distortion of lower symmetry was looked for, except any that an order of spins or orbitals brings, so the crystal may be unstable against one.", "The hull is built from a list of measured and predicted phases of these elements, in the same method. Most of those were relaxed by a learned potential and then loosely by DFT, which in a few left the potential's cell as it was.", "Our list of phases has no other structure of this formula, so none was compared.", "The gap in r²SCAN+rVV10 is typically 20 to 30% too narrow, by our tests."], "structure": {"cell": {"a": 4.43, "c": 22.268}, "sites": [["Ba", "3a", 0, 0, 0], ["Ca", "3a", 0, 0, 0.4731], ["P", "3a", 0, 0, 0.7461], ["Br", "3a", 0, 0, 0.229]], "relaxed_in": "r²SCAN+rVV10", "before_relaxation": {"source": "a calculated one from the Alexandria database", "space_group": "R3m", "cell": {"a": 4.462, "c": 22.758}, "sites": [["Ba", "3a", 0, 0, 0], ["Ca", "3a", 0, 0, 0.4713], ["P", "3a", 0, 0, 0.7452], ["Br", "3a", 0, 0, 0.2284]]}}, "values": {"formation_energy_eV_per_atom": -1.798, "energy_above_hull_meV_per_atom": 31, "cohesive_energy_eV_per_atom": 4.17, "band_gap_eV": 1.6, "gap_is_direct": false, "least_direct_gap_eV": 1.71, "density_g_per_cm3": 3.79, "volume_Å3_per_atom": 31.54, "magnetic_order": "none", "dimensions_of_bonding": 3, "is_polar": true, "nearest_neighbours_Å": {"Ca–P": 2.89, "Ba–P": 3.11, "Ca–Br": 3.24}, "neighbours": {"Ba": "3 P at 3.11 Å and 3 Br at 3.45 Å [BaP₃Br₃ octahedron, angles 80 to 94°]", "Ca": "3 P at 2.89 Å and 3 Br at 3.24 Å [CaP₃Br₃ octahedron, angles 86 to 100°]", "P": "3 Ca at 2.89 Å and 3 Ba at 3.11 Å", "Br": "3 Ca at 3.24 Å and 3 Ba at 3.45 Å"}, "lowest_mixture_of_other_formulas": [{"formula": "Ba2PBr", "space_group": "R-3m", "share_of_atoms": 0.5, "formation_energy_eV_per_atom": -1.852, "structure_is_by_analogy": true}, {"formula": "Ca2PBr", "space_group": "R-3m", "share_of_atoms": 0.5, "formation_energy_eV_per_atom": -1.808, "structure_is_by_analogy": true}], "energy_above_that_mixture_meV_per_atom": 31}, "notes_on_the_results": {"notes": ["Through its 3 P and 3 Br, Ba shares edges with 6 Ba and 6 Ca, and corners with 6 Ca. Through its 3 P and 3 Br, Ca shares edges with 6 Ba and 6 Ca, and corners with 6 Ba.", "The formation energy is relative to bcc Ba, fcc Ca, black P (measured enthalpies usually start from red P or else from white P, which lies higher) and solid Br₂.", "No moments survive from a start with parallel spins.", "The band gap is indirect, from Γ to the zone-boundary point k = (0, 0.5, 1). The least direct gap lies at the zone-boundary point k = (0, 0.5, 1). Here k is in the reciprocal axes of the conventional cell."], "on_the_method": {"known_error": "On compounds with a large volume per atom in our tests, it missed measured formation enthalpies by 0.06 eV per atom and volumes by 1.7% on average. Its competing phases and elements may have used any of our builds. Put on one zero, their energies agreed within 0.13 meV per atom in nine of ten, but about one magnetic run in fifty ended in another state."}}, "run_times": {"relaxation_and_ground_state": ["The learned potential PET-MAD, first guess at the structure, which DFT may not use (4 atoms): 9 s on 4 vCPUs (Intel Xeon).", "r²SCAN+rVV10 single point, 2 runs (4 atoms): 7 s (75 k-points, spin-polarised) and 9 s (338 k-points) on 4 vCPUs (Intel Xeon).", "r²SCAN+rVV10 relaxation (4 atoms, 75 k-points, 5 steps): 9 s on 4 vCPUs (Intel Xeon).", "r²SCAN+rVV10 single point with band energies, 2 runs (4 atoms, 75 k-points): 6 s (bands at 8 k-points) and 8 s (bands at 69 k-points) on 4 vCPUs (Intel Xeon).", "Together these used 3.2 vCPU-minutes."]}}